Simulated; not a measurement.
{"material": "amorphous P₀.₆Si₀.₄O₁.₆₇N₀.₄₂ on Si", "family": "amorphous insulators on silicon, germanium and other cubic channels", "design": {"channel": "Si", "host": "P", "guest": "Si", "share": 0.4, "nitrogen": 0.2}, "what": "one periodic stack of amorphous P₀.₆Si₀.₄O₁.₆₇N₀.₄₂ and Si(001), with two interfaces", "formula": "N20O78P24Si104", "method": "A stack is periodic, with two abrupt interfaces on Si(001), and has no native oxide, interlayer, hydrogen or fixed charge. The insulator has just enough extra anions to take the electrons of the faces' cut bonds. The insulator was melted and quenched between the faces by the learned potential PET-MAD, with every mass set to 25 u, under restraints that keep the channel whole, its back bonds free of anions, the anions apart and the film unpolarised. Then r²SCAN relaxed it for up to about eight steps at one k-point, with the channel's inner planes held, and lined up the two sides by the potentials at their atoms. The insulator's edges are medians over 4 cells of the glass alone, which PET-MAD quenched and r²SCAN relaxed. They are from PBE0 with 1/ε∞ of exact exchange, in one snapshot of PET-MAD's zero-point and 300 K vibrations. The channel's edges are HSE06's at r²SCAN's lattice, with the valence edge raised as spin–orbit coupling raises r²SCAN's. The code is our DFT code, but for the channel's lattice and spin–orbit shift and the glass's ε∞, which are VASP's.", "check_against_measurements": {"summary": "This method failed its check, against internal photoemission from one group on 12 channels and photoemission from seven groups on silicon. Between channels, a change in the insulator's conduction edge over the channel's valence edge was 0.68 eV off (root mean square), where 0.5 was allowed and predicting no change gives 0.70. A change of insulator was 0.69 eV off for electrons, against 0.64, and 0.87 for holes, against 0.92. Without silica, both were about twice as far off as predicting no change. Against internal photoemission, the conduction edges of insulators other than silica lay 0.5 eV too low on silicon, on average, and 0.5 eV too high on germanium. Barriers for holes were 0.7 eV too high on average, and Al₂O₃'s and HfO₂'s on silicon 0.9 to 2.3 eV too high. Nine of the alloy channels weren't compared, SiGe among them. The channel's gap, which the barrier for electrons subtracts, is unchecked, as are the density, the permittivity and the bonds.", "properties": {}}, "caveats": ["The potential feels no long-range field, and it sets where the ions near the interface end up, and so the interface's dipole. Melting eight pairs again in r²SCAN moved their mean barriers by up to 0.7 eV, and the standard errors leave that out.", "A stack has a gap if r²SCAN gives it over 0.3 eV at its one k-point. The others are averaged in, and the mean is unsound if they are the majority.", "By our own rule, a cell is partly crystallised if its cations' strongest Bragg peak is over half a perfect crystal's. Glassy ones have 0.15 to 0.4 of it, and some lie between.", "The hybrid's gaps of these glasses can miss those of real films by about 2 eV either way. Silica's is 9.9 eV against a measured 8.9 (Afanas'ev and Stesmans, 2000)."], "this_stack": {"electron_barrier_ev": null, "hole_barrier_ev": null, "r2scan_gap_at_one_k_point_ev": 0.064}, "mean_of_all_stacks": {"electron_barrier_ev": null, "hole_barrier_ev": null, "percent_with_a_gap": 20.0}, "partly_crystallised": false, "strongest_bragg_peak_of_the_cations": 0.247, "mean_atom_of_the_channel_faces": {"bonds_to_insulator_anions": 2.062, "bonds_to_insulator_cations": 0.062, "bonds_along_the_face": 0.0, "share_with_under_four_bonds": 0.062}, "largest_force_left_ev_angstrom": 0.294, "quench_ps": 13.8, "structure_from_learned_potential": {"lattice_angstrom": [[10.88, 0.0, 0.0], [0.0, 10.88, 0.0], [0.0, 0.0, 32.237]], "sites_fractional": [["Si", 0.9878, 0.9782, 0.4213], ["Si", 0.2863, 0.3166, 0.4374], ["Si", 0.0236, 0.5294, 0.4256], ["Si", 0.2364, 0.7326, 0.4204], ["Si", 0.5185, 0.0425, 0.4174], ["Si", 0.7394, 0.2261, 0.4143], ["Si", 0.5025, 0.4895, 0.4128], ["Si", 0.6887, 0.7089, 0.4264], ["Si", 0.131, 0.3758, 0.3842], ["Si", 0.3659, 0.1464, 0.3804], ["Si", 0.1236, 0.8682, 0.3788], ["Si", 0.3695, 0.6205, 0.3769], ["Si", 0.6323, 0.369, 0.3735], ["Si", 0.8734, 0.1066, 0.3762], ["Si", 0.6114, 0.8702, 0.3814], ["Si", 0.8676, 0.6304, 0.3864], ["Si", 0.0024, 0.2476, 0.3399], ["Si", 0.2522, 0.0032, 0.3395], ["Si", 0.9923, 0.7476, 0.3387], ["Si", 0.2443, 0.4956, 0.3367], ["Si", 0.4974, 0.2479, 0.3352], ["Si", 0.7421, 0.9875, 0.3366], ["Si", 0.4945, 0.7484, 0.3366], ["Si", 0.7578, 0.5042, 0.3378], ["Si", 0.125, 0.125, 0.2953], ["Si", 0.375, 0.375, 0.2953], ["Si", 0.125, 0.625, 0.2953], ["Si", 0.375, 0.875, 0.2953], ["Si", 0.625, 0.125, 0.2953], ["Si", 0.875, 0.375, 0.2953], ["Si", 0.625, 0.625, 0.2953], ["Si", 0.875, 0.875, 0.2953], ["Si", 0.0, 0.0, 0.2531], ["Si", 0.25, 0.25, 0.2531], ["Si", 0.0, 0.5, 0.2531], ["Si", 0.25, 0.75, 0.2531], ["Si", 0.5, 0.0, 0.2531], ["Si", 0.75, 0.25, 0.2531], ["Si", 0.5, 0.5, 0.2531], ["Si", 0.75, 0.75, 0.2531], ["Si", 0.125, 0.375, 0.2109], ["Si", 0.375, 0.125, 0.2109], ["Si", 0.125, 0.875, 0.2109], ["Si", 0.375, 0.625, 0.2109], ["Si", 0.625, 0.375, 0.2109], ["Si", 0.875, 0.125, 0.2109], ["Si", 0.625, 0.875, 0.2109], ["Si", 0.875, 0.625, 0.2109], ["Si", 0.0, 0.25, 0.1687], ["Si", 0.25, 0.0, 0.1687], ["Si", 0.0, 0.75, 0.1687], ["Si", 0.25, 0.5, 0.1687], ["Si", 0.5, 0.25, 0.1687], ["Si", 0.75, 0.0, 0.1687], ["Si", 0.5, 0.75, 0.1687], ["Si", 0.75, 0.5, 0.1687], ["Si", 0.125, 0.125, 0.1266], ["Si", 0.375, 0.375, 0.1266], ["Si", 0.125, 0.625, 0.1266], ["Si", 0.375, 0.875, 0.1266], ["Si", 0.625, 0.125, 0.1266], ["Si", 0.875, 0.375, 0.1266], ["Si", 0.625, 0.625, 0.1266], ["Si", 0.875, 0.875, 0.1266], ["Si", 0.9941, 0.0032, 0.0851], ["Si", 0.2525, 0.2528, 0.0845], ["Si", 0.9959, 0.5016, 0.0843], ["Si", 0.2551, 0.7498, 0.0861], ["Si", 0.498, 0.9976, 0.0834], ["Si", 0.7542, 0.2498, 0.0856], ["Si", 0.5017, 0.4949, 0.0858], ["Si", 0.7474, 0.7564, 0.0826], ["Si", 0.1229, 0.3751, 0.0429], ["Si", 0.3758, 0.1272, 0.0426], ["Si", 0.1329, 0.8841, 0.0481], ["Si", 0.3879, 0.6271, 0.0442], ["Si", 0.6303, 0.3738, 0.0451], ["Si", 0.8701, 0.1271, 0.0408], ["Si", 0.6186, 0.8773, 0.0373], ["Si", 0.8755, 0.63, 0.0417], ["Si", 0.0208, 0.2307, 0.0013], ["Si", 0.2274, 0.0253, 0.0023], ["Si", 0.0332, 0.74, 0.0082], ["Si", 0.2295, 0.5314, 0.0095], ["Si", 0.5273, 0.2296, 0.0039], ["Si", 0.7225, 0.0283, 0.9969], ["Si", 0.5159, 0.7246, 0.9951], ["Si", 0.7249, 0.5236, 0.0037], ["N", 0.4309, 0.7484, 0.9518], ["O", 0.8898, 0.1787, 0.8902], ["P", 0.1728, 0.9523, 0.5335], ["P", 0.9096, 0.4246, 0.9435], ["O", 0.3222, 0.368, 0.8314], ["Si", 0.9555, 0.9134, 0.7538], ["Si", 0.8525, 0.2719, 0.5674], ["O", 0.0526, 0.0806, 0.4518], ["O", 0.8403, 0.7724, 0.9141], ["Si", 0.3904, 0.897, 0.4834], ["Si", 0.6266, 0.7944, 0.5155], ["Si", 0.5961, 0.2593, 0.7452], ["O", 0.5256, 0.2937, 0.7883], ["P", 0.9542, 0.8464, 0.5029], ["N", 0.6826, 0.4915, 0.6542], ["Si", 0.5397, 0.5957, 0.5775], ["P", 0.2153, 0.6946, 0.8761], ["O", 0.9952, 0.2595, 0.5782], ["O", 0.8699, 0.3964, 0.8976], ["O", 0.9984, 0.8169, 0.7904], ["O", 0.1074, 0.6963, 0.8466], ["O", 0.6608, 0.7152, 0.686], ["O", 0.4426, 0.4088, 0.9035], ["N", 0.0154, 0.5488, 0.7703], ["N", 0.2905, 0.5808, 0.8815], ["O", 0.5994, 0.5887, 0.4344], ["Si", 0.9381, 0.0475, 0.8697], ["O", 0.035, 0.2693, 0.4929], ["O", 0.3992, 0.5684, 0.5638], ["O", 0.8471, 0.1248, 0.649], ["P", 0.757, 0.7125, 0.8778], ["Si", 0.3814, 0.4736, 0.8624], ["O", 0.741, 0.3135, 0.7537], ["O", 0.9031, 0.9673, 0.5285], ["O", 0.4699, 0.004, 0.4632], ["O", 0.0937, 0.322, 0.6537], ["O", 0.7836, 0.4387, 0.9664], ["P", 0.5876, 0.8625, 0.691], ["Si", 0.1577, 0.8785, 0.691], ["O", 0.993, 0.5287, 0.9472], ["O", 0.8524, 0.3597, 0.5256], ["O", 0.0245, 0.7715, 0.6313], ["O", 0.591, 0.8866, 0.74], ["O", 0.1701, 0.9914, 0.658], ["O", 0.7844, 0.1406, 0.5529], ["N", 0.6178, 0.1292, 0.9728], ["P", 0.9787, 0.8079, 0.8388], ["O", 0.9567, 0.2582, 0.7827], ["O", 0.81, 0.9184, 0.7533], ["N", 0.7776, 0.3087, 0.8317], ["N", 0.779, 0.9433, 0.5993], ["O", 0.6254, 0.6862, 0.5495], ["Si", 0.9042, 0.8872, 0.9366], ["O", 0.0235, 0.8668, 0.712], ["N", 0.7036, 0.95, 0.6771], ["O", 0.1257, 0.0899, 0.525], ["O", 0.3034, 0.8365, 0.4493], ["P", 0.1253, 0.6842, 0.6402], ["Si", 0.4297, 0.4035, 0.7968], ["O", 0.255, 0.2983, 0.9348], ["N", 0.6519, 0.804, 0.8646], ["O", 0.4531, 0.1838, 0.9138], ["O", 0.377, 0.46, 0.7546], ["O", 0.9601, 0.471, 0.4691], ["O", 0.4575, 0.329, 0.9728], ["N", 0.2306, 0.812, 0.9035], ["Si", 0.4196, 0.4388, 0.7065], ["O", 0.7897, 0.3506, 0.6029], ["N", 0.1007, 0.5556, 0.6607], ["O", 0.3565, 0.6106, 0.4744], ["O", 0.2172, 0.7559, 0.6716], ["O", 0.2214, 0.4192, 0.4714], ["Si", 0.1176, 0.2871, 0.6047], ["Si", 0.6811, 0.9985, 0.7632], ["O", 0.4911, 0.5692, 0.6946], ["O", 0.1754, 0.9401, 0.581], ["N", 0.099, 0.8568, 0.5085], ["P", 0.2335, 0.5571, 0.4813], ["O", 0.9612, 0.2992, 0.9602], ["O", 0.2117, 0.666, 0.6002], ["O", 0.892, 0.7342, 0.5158], ["O", 0.0234, 0.0459, 0.7616], ["N", 0.8213, 0.971, 0.8512], ["N", 0.2971, 0.9564, 0.9631], ["P", 0.7763, 0.0113, 0.6426], ["O", 0.6181, 0.9766, 0.811], ["O", 0.2553, 0.9104, 0.7288], ["O", 0.4253, 0.3789, 0.437], ["O", 0.6947, 0.7697, 0.4721], ["O", 0.4858, 0.5113, 0.8284], ["N", 0.2561, 0.1928, 0.4676], ["O", 0.9928, 0.8245, 0.9699], ["P", 0.9101, 0.3428, 0.4821], ["O", 0.8687, 0.7102, 0.8421], ["O", 0.7959, 0.9661, 0.9586], ["P", 0.657, 0.3905, 0.6192], ["O", 0.5832, 0.2801, 0.6269], ["O", 0.5353, 0.6563, 0.6241], ["P", 0.1032, 0.0319, 0.6163], ["O", 0.5268, 0.333, 0.7093], ["P", 0.3885, 0.3042, 0.9304], ["O", 0.785, 0.1123, 0.7862], ["O", 0.1854, 0.1529, 0.6057], ["P", 0.068, 0.1548, 0.7912], ["N", 0.9951, 0.5062, 0.8001], ["P", 0.3082, 0.9968, 0.7622], ["P", 0.1838, 0.4393, 0.6534], ["O", 0.1853, 0.5641, 0.5269], ["P", 0.8125, 0.2475, 0.789], ["O", 0.6834, 0.2598, 0.9037], ["P", 0.3245, 0.8359, 0.9409], ["O", 0.1477, 0.6477, 0.9946], ["O", 0.9915, 0.9821, 0.9115], ["N", 0.1386, 0.6267, 0.4476], ["N", 0.2033, 0.4187, 0.598], ["O", 0.4817, 0.8092, 0.5077], ["Si", 0.5976, 0.1422, 0.9187], ["O", 0.6235, 0.6214, 0.9863], ["O", 0.1179, 0.1233, 0.9893], ["O", 0.0399, 0.0968, 0.8364], ["N", 0.3061, 0.4136, 0.675], ["O", 0.9225, 0.8847, 0.4559], ["O", 0.3082, 0.9566, 0.5208], ["Si", 0.2537, 0.5479, 0.5727], ["P", 0.5992, 0.6033, 0.665], ["P", 0.7843, 0.9956, 0.5549], ["O", 0.7225, 0.5877, 0.8893], ["O", 0.6105, 0.1139, 0.7392], ["O", 0.6781, 0.9341, 0.5298], ["P", 0.8022, 0.2831, 0.8774], ["N", 0.8261, 0.2808, 0.4517], ["O", 0.6084, 0.464, 0.579], ["O", 0.3514, 0.1157, 0.7476], ["O", 0.6334, 0.1309, 0.4303], ["P", 0.6811, 0.941, 0.8527], ["O", 0.6146, 0.027, 0.8881], ["O", 0.3044, 0.944, 0.8038], ["P", 0.1266, 0.1615, 0.4819]]}, "structure_after_r2scan": {"lattice_angstrom": [[10.88, 0.0, 0.0], [0.0, 10.88, 0.0], [0.0, 0.0, 32.237]], "sites_fractional": [["Si", 0.9974, 0.9769, 0.4212], ["Si", 0.2806, 0.342, 0.4418], ["Si", 0.0193, 0.5346, 0.4255], ["Si", 0.2555, 0.7292, 0.4265], ["Si", 0.5251, 0.0458, 0.4199], ["Si", 0.7481, 0.2275, 0.4135], ["Si", 0.5071, 0.4922, 0.4106], ["Si", 0.6921, 0.7101, 0.4272], ["Si", 0.1337, 0.3829, 0.3848], ["Si", 0.3772, 0.1272, 0.3759], ["Si", 0.1323, 0.8598, 0.3815], ["Si", 0.3734, 0.6236, 0.3765], ["Si", 0.6373, 0.368, 0.3735], ["Si", 0.8803, 0.1051, 0.3766], ["Si", 0.6147, 0.8732, 0.3827], ["Si", 0.8657, 0.6325, 0.3851], ["Si", 0.0057, 0.249, 0.3404], ["Si", 0.2466, 0.9964, 0.3386], ["Si", 0.9958, 0.7502, 0.3391], ["Si", 0.247, 0.4994, 0.3367], ["Si", 0.4996, 0.2512, 0.3352], ["Si", 0.7448, 0.9904, 0.337], ["Si", 0.4975, 0.7522, 0.337], ["Si", 0.757, 0.5048, 0.337], ["Si", 0.125, 0.125, 0.2953], ["Si", 0.375, 0.375, 0.2953], ["Si", 0.125, 0.625, 0.2953], ["Si", 0.375, 0.875, 0.2953], ["Si", 0.625, 0.125, 0.2953], ["Si", 0.875, 0.375, 0.2953], ["Si", 0.625, 0.625, 0.2953], ["Si", 0.875, 0.875, 0.2953], ["Si", 0.0, 0.0, 0.2531], ["Si", 0.25, 0.25, 0.2531], ["Si", 0.0, 0.5, 0.2531], ["Si", 0.25, 0.75, 0.2531], ["Si", 0.5, 0.0, 0.2531], ["Si", 0.75, 0.25, 0.2531], ["Si", 0.5, 0.5, 0.2531], ["Si", 0.75, 0.75, 0.2531], ["Si", 0.125, 0.375, 0.2109], ["Si", 0.375, 0.125, 0.2109], ["Si", 0.125, 0.875, 0.2109], ["Si", 0.375, 0.625, 0.2109], ["Si", 0.625, 0.375, 0.2109], ["Si", 0.875, 0.125, 0.2109], ["Si", 0.625, 0.875, 0.2109], ["Si", 0.875, 0.625, 0.2109], ["Si", 0.0, 0.25, 0.1687], ["Si", 0.25, 0.0, 0.1687], ["Si", 0.0, 0.75, 0.1687], ["Si", 0.25, 0.5, 0.1687], ["Si", 0.5, 0.25, 0.1687], ["Si", 0.75, 0.0, 0.1687], ["Si", 0.5, 0.75, 0.1687], ["Si", 0.75, 0.5, 0.1687], ["Si", 0.125, 0.125, 0.1266], ["Si", 0.375, 0.375, 0.1266], ["Si", 0.125, 0.625, 0.1266], ["Si", 0.375, 0.875, 0.1266], ["Si", 0.625, 0.125, 0.1266], ["Si", 0.875, 0.375, 0.1266], ["Si", 0.625, 0.625, 0.1266], ["Si", 0.875, 0.875, 0.1266], ["Si", 0.9942, 0.0025, 0.085], ["Si", 0.2531, 0.2521, 0.0844], ["Si", 0.9947, 0.503, 0.0841], ["Si", 0.2542, 0.7501, 0.0858], ["Si", 0.4973, 0.9977, 0.0831], ["Si", 0.7545, 0.2497, 0.0855], ["Si", 0.5012, 0.4951, 0.0859], ["Si", 0.7468, 0.7569, 0.0823], ["Si", 0.1192, 0.3714, 0.0429], ["Si", 0.3756, 0.1269, 0.0416], ["Si", 0.1325, 0.8836, 0.0477], ["Si", 0.3879, 0.6271, 0.044], ["Si", 0.6301, 0.3739, 0.0452], ["Si", 0.8679, 0.1244, 0.0405], ["Si", 0.6168, 0.8769, 0.0367], ["Si", 0.8747, 0.6317, 0.0407], ["Si", 0.0177, 0.2268, 0.001], ["Si", 0.2266, 0.0244, 0.0017], ["Si", 0.0317, 0.7425, 0.0066], ["Si", 0.2221, 0.5349, 0.0132], ["Si", 0.5283, 0.2309, 0.0032], ["Si", 0.7208, 0.0269, 0.9956], ["Si", 0.5138, 0.724, 0.9941], ["Si", 0.7229, 0.5241, 0.0036], ["N", 0.4282, 0.7492, 0.9514], ["O", 0.8496, 0.1738, 0.8925], ["P", 0.1803, 0.9612, 0.5342], ["P", 0.9063, 0.4203, 0.9441], ["O", 0.3126, 0.3602, 0.8323], ["Si", 0.9577, 0.9273, 0.7542], ["Si", 0.8553, 0.2743, 0.5678], ["O", 0.0601, 0.084, 0.4509], ["O", 0.8481, 0.7704, 0.9131], ["Si", 0.3972, 0.9087, 0.4832], ["Si", 0.6325, 0.7986, 0.5158], ["Si", 0.5823, 0.2521, 0.744], ["O", 0.5102, 0.2783, 0.7875], ["P", 0.9623, 0.8534, 0.5034], ["N", 0.6819, 0.4896, 0.6545], ["Si", 0.5397, 0.6004, 0.5786], ["P", 0.2156, 0.6975, 0.8726], ["O", 0.9981, 0.2585, 0.5778], ["O", 0.8655, 0.3938, 0.8984], ["O", 0.9939, 0.8198, 0.7879], ["O", 0.1085, 0.6998, 0.8425], ["O", 0.6603, 0.7085, 0.6875], ["O", 0.4311, 0.4076, 0.904], ["N", 0.9925, 0.5522, 0.7567], ["N", 0.2887, 0.5828, 0.8774], ["O", 0.5996, 0.5919, 0.4338], ["Si", 0.9238, 0.0588, 0.8703], ["O", 0.0388, 0.2738, 0.4917], ["O", 0.4008, 0.5736, 0.5621], ["O", 0.8379, 0.1261, 0.6484], ["P", 0.7616, 0.7137, 0.8772], ["Si", 0.3751, 0.4686, 0.8616], ["O", 0.723, 0.3146, 0.7531], ["O", 0.9089, 0.9771, 0.5267], ["O", 0.4742, 0.023, 0.4662], ["O", 0.0867, 0.3335, 0.6525], ["O", 0.7805, 0.4362, 0.9669], ["P", 0.5973, 0.8529, 0.692], ["Si", 0.1632, 0.8918, 0.693], ["O", 0.9925, 0.5219, 0.9484], ["O", 0.8568, 0.3629, 0.5259], ["O", 0.0352, 0.7874, 0.63], ["O", 0.5993, 0.8785, 0.74], ["O", 0.1904, 0.9975, 0.658], ["O", 0.7849, 0.145, 0.5523], ["N", 0.6187, 0.1312, 0.9715], ["P", 0.9798, 0.8112, 0.8371], ["O", 0.9383, 0.2642, 0.7791], ["O", 0.8129, 0.9391, 0.751], ["N", 0.7716, 0.3222, 0.8315], ["N", 0.7924, 0.9428, 0.5976], ["O", 0.6222, 0.6979, 0.552], ["Si", 0.9063, 0.8888, 0.9352], ["O", 0.0247, 0.8917, 0.711], ["N", 0.7067, 0.9355, 0.6734], ["O", 0.1385, 0.0997, 0.5237], ["O", 0.3133, 0.8594, 0.4456], ["P", 0.1295, 0.6964, 0.6418], ["Si", 0.4182, 0.3908, 0.7968], ["O", 0.2494, 0.3003, 0.9397], ["N", 0.6522, 0.8056, 0.8673], ["O", 0.4429, 0.182, 0.9155], ["O", 0.3658, 0.4499, 0.7549], ["O", 0.9627, 0.4752, 0.4696], ["O", 0.4583, 0.3317, 0.9729], ["N", 0.2347, 0.8139, 0.9002], ["Si", 0.411, 0.4352, 0.7071], ["O", 0.7914, 0.3537, 0.6027], ["N", 0.0924, 0.5666, 0.6591], ["O", 0.3337, 0.646, 0.471], ["O", 0.2149, 0.7616, 0.6763], ["O", 0.2294, 0.4362, 0.4793], ["Si", 0.1191, 0.2949, 0.6044], ["Si", 0.678, 0.0001, 0.7641], ["O", 0.4911, 0.5634, 0.6974], ["O", 0.1801, 0.9529, 0.5814], ["N", 0.107, 0.8677, 0.508], ["P", 0.2189, 0.5765, 0.4842], ["O", 0.9552, 0.2925, 0.96], ["O", 0.2267, 0.6757, 0.6046], ["O", 0.9028, 0.7419, 0.5182], ["O", 0.0286, 0.0546, 0.7671], ["N", 0.8212, 0.9682, 0.8494], ["N", 0.2918, 0.955, 0.962], ["P", 0.7797, 0.0061, 0.6415], ["O", 0.6143, 0.9674, 0.8108], ["O", 0.2538, 0.9207, 0.7329], ["O", 0.4213, 0.3917, 0.4364], ["O", 0.7057, 0.7632, 0.4738], ["O", 0.4814, 0.4973, 0.8273], ["N", 0.2582, 0.206, 0.4641], ["O", 0.0001, 0.8284, 0.9678], ["P", 0.9123, 0.3466, 0.4823], ["O", 0.8684, 0.7133, 0.8402], ["O", 0.7942, 0.9588, 0.9587], ["P", 0.6574, 0.3925, 0.6182], ["O", 0.5805, 0.2835, 0.6235], ["O", 0.5286, 0.6514, 0.6264], ["P", 0.1134, 0.0431, 0.619], ["O", 0.5143, 0.3254, 0.7078], ["P", 0.3818, 0.3044, 0.9321], ["O", 0.7649, 0.1207, 0.7901], ["O", 0.1938, 0.1643, 0.607], ["P", 0.0577, 0.1759, 0.7938], ["N", 0.0274, 0.5096, 0.7852], ["P", 0.2974, 0.0264, 0.7616], ["P", 0.1759, 0.4507, 0.6531], ["O", 0.1826, 0.5929, 0.5298], ["P", 0.7971, 0.2549, 0.789], ["O", 0.6589, 0.277, 0.9015], ["P", 0.3223, 0.8366, 0.9391], ["O", 0.146, 0.6476, 0.9938], ["O", 0.9849, 0.9923, 0.9108], ["N", 0.1293, 0.633, 0.4476], ["N", 0.1989, 0.4296, 0.5968], ["O", 0.4911, 0.8136, 0.5025], ["Si", 0.5906, 0.1479, 0.9177], ["O", 0.6226, 0.6215, 0.9854], ["O", 0.1154, 0.1206, 0.9888], ["O", 0.0209, 0.1279, 0.8398], ["N", 0.2983, 0.4259, 0.6743], ["O", 0.9288, 0.8863, 0.4559], ["O", 0.3168, 0.9585, 0.5223], ["Si", 0.2559, 0.5596, 0.5747], ["P", 0.5949, 0.5965, 0.6666], ["P", 0.7911, 0.0004, 0.554], ["O", 0.7278, 0.5881, 0.888], ["O", 0.6026, 0.1069, 0.7375], ["O", 0.6845, 0.9389, 0.5287], ["P", 0.7833, 0.2913, 0.8775], ["N", 0.8277, 0.2882, 0.4514], ["O", 0.6137, 0.4719, 0.5783], ["O", 0.3277, 0.1403, 0.7401], ["O", 0.6372, 0.1384, 0.4294], ["P", 0.6805, 0.9407, 0.8529], ["O", 0.6153, 0.0352, 0.8865], ["O", 0.3042, 0.9908, 0.805], ["P", 0.1316, 0.1678, 0.4804]]}, "definitions": "The barrier for holes is the channel's valence edge less the insulator's, and that for electrons is the insulator's conduction edge less the channel's. By our own rule, the glass's valence edge passes over one filled level for every 20 anions, which in oxides usually puts it 0.2 to 0.7 eV under the highest, and with nitrogen can put it further. Its conduction edge passes over up to as many empty levels that are spread over fewer than ten atoms.", "notes_on_the_results": {"why_null": "Most of this design's stacks have no gap, so charge can cross their interfaces and pin the line-up. The mean barriers are left null, as are those of each stack with no gap."}, "run_times": ["r²SCAN and HSE06 on the channel's crystal in our DFT code (8 atoms): 26 s on 16 vCPUs (Intel Xeon).", "melt, quench and vibrations of the glass with PET-MAD, 6 runs (114 atoms): 2,068 to 2,422 s each on 4 vCPUs (AMD EPYC).", "r²SCAN relaxation of the glass in our DFT code, 4 runs (114 atoms): 486 to 1,021 s each on 16 vCPUs (AMD EPYC, Intel Xeon).", "levels of the glass in our DFT code, once with HSE06 and twice with dielectric-dependent PBE0, 4 runs (114 atoms): 433 to 533 s each on 16 vCPUs (Intel Xeon).", "r²SCAN relaxation of the glass in our DFT code, with no result, 2 runs: 834 to 1,367 s each on 16 vCPUs (AMD EPYC, Intel Xeon).", "melt and quench of the insulator on the channel with PET-MAD, 10 runs (226 atoms): 649 to 1,453 s each on 16 vCPUs (AMD EPYC, Intel Xeon).", "r²SCAN relaxation of the stack in our DFT code, 10 runs (226 atoms): 111 to 513 s each on 16 vCPUs (AMD EPYC, Intel Xeon)."]}